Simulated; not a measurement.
{"formula": "Tl4HoTm3S8", "space_group": "R-3m", "property": "effective masses", "method": {"name": "r²SCAN+rVV10 without spin–orbit coupling or phonons, as the bare bands' conductivity masses, averaged over each edge's carriers at 300 K", "program": "Our DFT code and BoltzTraP2 26.3.1", "known_error": "We have no test with 4f electrons in the core, and in our tests against HSE06 with spin–orbit coupling, r²SCAN's mean masses were 8% off for the electrons of 12 semiconductors and 13% off for the holes of nine, which were mostly too light."}, "notes": ["A carrier's mass is the harmonic mean over directions.", "The distance to the next band is the least at one k-point, among the states within 0.1 eV of the edge.", "Spin–orbit coupling on its heavy atoms can change the masses markedly.", "Real 4f levels, which are left out, can lie within the gap, and then take the place of a band edge.", "The calculated cell is nearly 4 copies of a smaller one. That folds the bands, so the next band can be the same one, brought from another wavevector.", "The remaining notes are on the crystal's structure and ground state.", "Ho and Tm are calculated as trivalent, with their 4f electrons held in the core, so those moments and levels are left out. Their PAW files are pslibrary's, regenerated with an added f projector that was set by agreement with VASP.", "Tm's empty 4f level may really lie below the conduction band, and narrow the gap.", "The gap in r²SCAN+rVV10 is typically 20 to 30% too narrow, by our tests.", "With spin–orbit coupling a gap in r²SCAN+rVV10 is usually too narrow, so it needn't be nearer the real one than the gap without.", "The ground state's values with spin–orbit coupling are our DFT code's without it, plus the changes that VASP finds in r²SCAN, since our DFT code can't add it with our PAW files that hold 4f electrons in the core."], "caution": "The crystal's structure or ground state is in some doubt; see the notes after the results.", "values": {"electron_mass_mₑ": 0.85, "electron_masses_by_direction_mₑ": {"in the ab plane": 1.0, "along c": 0.64}, "electron_density_of_states_mass_mₑ": 1.1, "effective_density_of_conduction_states_at_300_K_per_cm3": 2.8e+19, "distance_to_the_next_conduction_band_eV": 0.04, "hole_mass_mₑ": 0.36, "hole_masses_by_direction_mₑ": {"in the ab plane": 0.65, "along c": 0.19}, "hole_density_of_states_mass_mₑ": 0.42, "effective_density_of_valence_states_at_300_K_per_cm3": 6.8e+18, "distance_to_the_next_valence_band_eV": 0.85}, "structure": {"cell": {"a": 7.869, "c": 22.393}, "sites": [["Tl", "3a", 0, 0, 0], ["Tl", "9e", 0.5, 0, 0], ["Ho", "3b", 0, 0, 0.5], ["Tm", "9d", 0.5, 0, 0.5], ["S", "6c", 0, 0, 0.2322], ["S", "18h", 0.1656, 0.8344, 0.1008]], "relaxed_in": "r²SCAN+rVV10", "starting_structure": "a calculated one from the Alexandria database"}, "ground_state": {"method": "r²SCAN+rVV10", "program": "our DFT code", "energy_above_hull_meV_per_atom": 0, "magnetic_order_without_4f_moments": "none"}, "notes_on_the_results": {"notes": ["The remaining notes are on the crystal's structure and ground state.", "The ground state's band edges weren't searched for again with spin–orbit coupling, so its gap with that may be too wide."]}, "run_times": {"this_property": ["Our DFT code, r²SCAN+rVV10 single point with band energies, 6 runs (16 atoms, 25 k-points): from 4 s (bands at 24 k-points) to 64 s (bands at 320 k-points) on 16 vCPUs, summing to 2.7 min.", "BoltzTraP2, band interpolation and Boltzmann transport (16 atoms, 7 bands, 238 irreducible k-points): 10 s on 4 vCPUs (Intel Xeon).", "Together these used 44 vCPU-minutes."]}}